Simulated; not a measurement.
{"material": "amorphous Ge₃₅Si₂₆Se₃₉", "family": "selector and phase-change alloys", "design": {"base": "Se", "second": "Ge", "second_percent": 35, "third": "Si", "third_percent": 26, "fourth": null, "fourth_percent": 0}, "nominal_atomic_percent": {"Ge": 35.0, "Se": 39.0, "Si": 26.0}, "method": "One cell of this glass, which learned potentials quenched from the melt and DFT then relaxed. One cell's values scatter about the glass's. The melts were cooled under a load, which was chosen to bring six trial glasses near their measured densities. So fast a quench leaves more disorder than a real glass has, and the composition may really crystallise or unmix. VASP then calculated the cells in r²SCAN+rVV10 at one k-point, without spin. A cell counts as relaxed if no force is over 0.15 eV/Å. A learned potential proposes how the ions follow a strain or a field, and directions in which it slides are pinned. That can leave one cell's modulus a fifth too high. The moduli are Voigt's averages, an upper bound. Neighbours are counted within 0.4 Å of the sum of their covalent radii but not across four-membered rings, and their means are over the atoms. The mean bond length averages each kind of bond's median. The formation energy is from the elements' crystals and molecules, whose runs had their own cutoff and k-meshes, with no correction. The electrons' responses are plain r²SCAN's. The spectrum is of independent electrons on a finer mesh, with the empty bands raised by HSE06's shift. Tauc's line is fitted where α is 100,000 to 400,000 per cm. The index is at 1550 nm, from that spectrum alone. The index leaves out the defects' absorption, below the Tauc gap or under 0.25 eV in r²SCAN. A nearly gapless cell's index can be a fifth from the others'.", "check_against_measurements": {"summary": "Against measurements on chalcogenide films and glasses, this method's mean error, and its root-mean-square error in a change, were: density 3% low and 4% (32 cases, and 1 with no value); Young's modulus 14% low and 20% (32 cases); index 7% high and 11% (18 cases); dielectric constant κ 4% high and 24% (8 cases, and 2 with no value); Tauc gap 22% low and 29% (27 cases). Over amorphous materials of all sorts, they were 1% high and 2% for 50 bond lengths, and 1% high and 13% for 53 coordination numbers. Between like materials the Tauc gap did no better than predicting no change. There were too few cases to judge dielectric constant κ. No formation energy or thermal conductivity was compared.", "properties": {"density": {"bar": "met", "least_change_taken_as_resolved": "10%"}, "Young's modulus": {"bar": "missed, with an error in a change of 20%, against a bar of 13% and 44% for predicting no change", "least_change_taken_as_resolved": "22%"}, "refractive index": {"bar": "missed, with an error in a change of 11%, against a bar of 3.5% and 22% for predicting no change", "least_change_taken_as_resolved": "13%"}, "mean bond length": {"bar": "missed, with an error in a change of 2.7% among films, against a bar of 2% and 22% for predicting no change", "least_change_taken_as_resolved": "4%"}, "mean coordination number": {"bar": "missed, with an error in a change of 13% (15% among films), against a bar of 10% and 69% for predicting no change", "least_change_taken_as_resolved": "17%"}}, "failed": {"Tauc gap, between like materials": "an error in a change of 29%, against a bar of 9% and 24% for predicting no change"}}, "atoms_in_the_cell": {"Ge": 35, "Se": 39, "Si": 26}, "density_g_per_cm3": 4.033, "youngs_modulus_gpa": 38.229, "mean_coordination": 3.16, "mean_bond_length_angstrom": 2.391, "formation_energy_ev_per_atom": -0.112, "bulk_modulus_gpa": 26.716, "shear_modulus_gpa": 15.152, "failures": [], "structure_from_the_learned_potential": {"cubic_cell_side_angstrom": 13.864, "positions_angstrom": {"Ge": [[7.817, 8.301, 12.639], [10.194, 3.032, 10.892], [11.589, 5.059, 1.345], [2.023, 7.301, 1.432], [5.789, 6.397, 2.366], [0.138, 0.014, 7.553], [5.559, 8.724, 13.423], [5.729, 8.787, 3.381], [12.0, 8.87, 10.925], [10.309, 5.307, 11.758], [2.082, 8.782, 11.163], [5.24, 3.172, 12.863], [0.223, 9.963, 9.959], [0.34, 12.334, 10.776], [10.654, 6.964, 9.931], [6.42, 2.215, 1.012], [13.796, 9.581, 7.483], [9.434, 9.954, 13.584], [8.108, 11.588, 1.051], [0.845, 10.541, 0.369], [3.601, 5.561, 6.394], [6.953, 13.688, 0.1], [1.653, 12.419, 12.851], [11.24, 6.874, 7.485], [5.959, 10.349, 1.353], [10.482, 10.705, 11.495], [1.15, 7.586, 6.29], [11.783, 12.804, 11.253], [12.331, 5.608, 12.999], [7.934, 5.755, 1.297], [12.313, 3.298, 9.479], [4.308, 6.901, 0.511], [13.625, 12.836, 3.219], [9.601, 1.534, 12.867], [0.614, 4.779, 12.036]], "Se": [[6.958, 13.828, 11.573], [2.207, 6.977, 9.639], [11.448, 9.21, 7.092], [13.446, 5.031, 2.83], [10.528, 13.633, 9.417], [13.167, 5.625, 6.623], [12.09, 11.979, 4.954], [2.751, 4.97, 4.191], [4.278, 11.578, 7.667], [13.691, 2.447, 11.486], [2.834, 3.603, 9.191], [2.667, 10.035, 1.947], [2.083, 0.697, 13.859], [4.925, 2.438, 2.903], [8.03, 3.263, 9.829], [4.978, 1.097, 7.414], [5.383, 12.551, 4.219], [9.28, 6.132, 6.301], [7.89, 12.608, 6.618], [8.408, 7.346, 9.098], [12.52, 11.067, 1.153], [8.749, 10.967, 9.895], [3.947, 8.889, 5.107], [5.52, 9.373, 9.67], [10.848, 8.349, 2.937], [12.722, 1.288, 3.041], [1.923, 11.994, 5.035], [11.577, 0.191, 13.247], [9.045, 12.416, 3.092], [1.797, 4.413, 0.328], [8.59, 3.257, 4.172], [5.525, 5.808, 10.125], [4.751, 12.4, 0.637], [0.256, 8.609, 4.233], [5.885, 4.82, 5.85], [10.889, 1.618, 6.43], [0.877, 1.78, 6.126], [10.385, 2.847, 1.073], [7.564, 9.367, 4.802]], "Si": [[4.331, 9.652, 11.606], [12.338, 4.449, 4.738], [11.361, 9.092, 0.822], [4.719, 13.634, 11.13], [7.481, 11.649, 4.577], [3.707, 4.992, 13.078], [9.91, 6.318, 2.488], [12.039, 1.127, 8.358], [5.633, 12.977, 6.467], [12.715, 2.146, 5.122], [13.851, 11.766, 6.335], [3.958, 13.48, 8.888], [3.923, 11.837, 12.359], [8.321, 3.476, 1.896], [2.106, 9.857, 4.155], [7.669, 9.048, 10.395], [12.624, 7.939, 13.06], [10.043, 5.048, 4.46], [3.351, 5.301, 10.72], [6.804, 4.397, 11.409], [1.654, 13.86, 9.355], [1.028, 8.333, 13.293], [8.193, 5.916, 12.743], [4.96, 4.602, 3.795], [1.905, 2.017, 10.537], [3.507, 1.512, 12.186]]}}, "structure_relaxed_by_dft": {"cubic_cell_side_angstrom": 13.778, "positions_angstrom": {"Ge": [[7.758, 8.24, 12.539], [10.065, 2.993, 10.769], [11.536, 4.983, 1.344], [1.967, 7.197, 1.518], [5.757, 6.375, 2.362], [0.132, 13.763, 7.508], [5.503, 8.675, 13.329], [5.763, 8.775, 3.328], [11.879, 8.769, 10.862], [10.202, 5.235, 11.698], [2.006, 8.728, 11.106], [5.221, 3.128, 12.762], [0.15, 9.887, 9.924], [0.315, 12.225, 10.752], [10.577, 6.871, 9.863], [6.379, 2.206, 1.007], [13.68, 9.488, 7.495], [9.361, 9.899, 13.494], [8.052, 11.626, 0.975], [0.891, 10.431, 0.389], [3.87, 6.04, 6.334], [7.515, 0.168, 13.689], [1.654, 12.32, 12.812], [11.14, 6.798, 7.443], [5.919, 10.351, 1.289], [10.376, 10.622, 11.386], [1.116, 7.495, 6.332], [11.677, 12.701, 11.16], [12.247, 5.515, 12.911], [7.894, 5.764, 1.286], [12.269, 3.271, 9.465], [4.237, 6.875, 0.515], [13.545, 12.729, 3.236], [9.614, 1.51, 12.791], [0.621, 4.729, 11.95]], "Se": [[6.953, 0.065, 11.341], [2.146, 6.951, 9.541], [11.324, 9.13, 7.067], [13.397, 4.943, 2.808], [10.447, 13.517, 9.289], [13.115, 5.554, 6.632], [11.973, 11.884, 4.954], [2.81, 5.008, 4.373], [4.315, 11.509, 7.621], [13.564, 2.369, 11.504], [2.626, 3.564, 9.075], [2.703, 9.902, 1.977], [2.049, 0.729, 0.028], [4.817, 2.454, 2.86], [7.955, 3.293, 9.653], [4.85, 1.13, 7.341], [5.363, 12.494, 4.144], [9.179, 6.047, 6.293], [7.865, 12.669, 6.536], [8.311, 7.226, 9.064], [12.477, 10.976, 1.168], [8.645, 10.895, 9.774], [4.021, 8.814, 5.114], [5.422, 9.212, 9.593], [10.795, 8.291, 2.96], [12.636, 1.261, 2.999], [1.917, 11.863, 5.045], [11.443, 0.051, 13.248], [9.042, 12.452, 3.008], [1.799, 4.375, 0.335], [8.543, 3.18, 4.146], [5.397, 5.726, 9.96], [4.7, 12.34, 0.639], [0.247, 8.502, 4.237], [5.978, 4.84, 5.842], [10.81, 1.634, 6.4], [0.882, 1.761, 6.076], [10.262, 2.765, 1.092], [7.586, 9.389, 4.758]], "Si": [[4.257, 9.59, 11.519], [12.262, 4.419, 4.717], [11.283, 9.021, 0.834], [4.718, 13.55, 11.068], [7.49, 11.675, 4.505], [3.706, 4.964, 12.976], [9.878, 6.269, 2.474], [11.98, 1.133, 8.318], [5.588, 12.949, 6.396], [12.632, 2.124, 5.076], [13.744, 11.644, 6.321], [3.931, 13.387, 8.849], [3.916, 11.767, 12.307], [8.213, 3.493, 1.894], [2.102, 9.732, 4.161], [7.582, 8.976, 10.301], [12.527, 7.86, 12.994], [9.962, 4.996, 4.446], [3.232, 5.23, 10.616], [6.706, 4.366, 11.264], [1.628, 13.721, 9.324], [1.025, 8.211, 13.249], [8.085, 5.859, 12.65], [4.976, 4.58, 3.824], [1.844, 1.967, 10.485], [3.48, 1.492, 12.106]]}}, "run_times": ["melt and quench on a learned NEP in LAMMPS, and an anneal on PET-MAD-S 1.6, 6 runs (100 atoms): 1,171 to 1,458 s each on 4 vCPUs (AMD EPYC).", "r²SCAN+rVV10 relaxation in VASP, 6 runs (100 atoms): 364 to 1,871 s each on 16 vCPUs (AMD EPYC, Intel Xeon).", "r²SCAN response to a field in VASP, 4 runs (100 atoms): 1,473 to 2,793 s each on 16 vCPUs (AMD EPYC).", "r²SCAN+rVV10 force constants in VASP, 4 runs (100 atoms): 387 to 564 s each on 16 vCPUs (AMD EPYC, Intel Xeon).", "r²SCAN+rVV10 elastic constants in VASP, 6 runs (100 atoms): 588 to 1,063 s each on 16 vCPUs (AMD EPYC, Intel Xeon).", "HSE06 levels in VASP, 4 runs (100 atoms): 150 to 187 s each on 16 vCPUs (AMD EPYC).", "r²SCAN optical spectrum in VASP, 4 runs (100 atoms): 312 to 547 s each on 16 vCPUs (AMD EPYC, Intel Xeon)."]}